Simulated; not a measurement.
{"formula": "C6H7BrO4", "space_group": "P2_1", "property": "band gap", "method": {"name": "HSE06, without phonons or spin–orbit coupling, but for the values that name the coupling", "program": "dft", "known_error": "In our tests on crystals of molecules or rare-gas atoms, HSE06's gap was 2 to 4.6 eV narrower than our G₀W₀'s and 3.8 narrower than one measured band gap, though 0.3 above one edge of absorption."}, "notes": ["HSE06's band edges were sought on its k-mesh, at points where the ground state's bands lie at or near their edges, and where its own levels pointed to a narrower gap. So a place that symmetry doesn't fix is usually taken from those bands, and is only rough.", "Coordinates of k are in the reciprocal axes of the conventional cell."], "caution": "The crystal's structure or ground state is in some doubt; see the notes after the results.", "values": {"band_gap_eV": 5.38, "gap_type": "indirect", "valence_top_at": "zone-boundary point k = (0.5, 0, 0)", "conduction_bottom_at": "near k = (0.06, 0.39, 0.39)", "least_direct_gap_eV": 5.5, "least_direct_gap_at": "zone-boundary point k = (0.5, 0, 0)", "band_gap_with_spin_orbit_eV": 5.36}, "structure": {"cell": {"a": 8.215, "b": 5.181, "c": 8.764, "beta": 101.58}, "sites": [["C", "2a", 0.0196, 0, 0.3117], ["C", "2a", 0.0293, 0.7758, 0.7272], ["C", "2a", 0.153, 0.2817, 0.0909], ["C", "2a", 0.2099, 0.824, 0.7281], ["C", "2a", 0.2577, 0.0922, 0.2032], ["C", "2a", 0.3812, 0.9436, 0.1332], ["H", "2a", 0.048, 0.3981, 0.3603], ["H", "2a", 0.2296, 0.8035, 0.6095], ["H", "2a", 0.2425, 1.0199, 0.7677], ["H", "2a", 0.2877, 0.6839, 0.8012], ["H", "2a", 0.3126, 0.8051, 0.0507], ["H", "2a", 0.4499, 0.0737, 0.0721], ["H", "2a", 0.4662, 0.8397, 0.2238], ["O", "2a", 0.007, 0.348, 0.1222], ["O", "2a", 0.0522, 0.3542, 0.6188], ["O", "2a", 0.1611, 0.9163, 0.2677], ["O", "2a", 0.1978, 0.3634, 0.9771], ["Br", "2a", 0.3841, 0.3224, 0.3736]], "relaxed_in": "r²SCAN+rVV10", "starting_structure": "a measured one from the Crystallography Open Database"}, "ground_state": {"method": "r²SCAN+rVV10", "program": "dft", "energy_above_hull_meV_per_atom": 237, "band_gap_eV": 4.2, "magnetic_order": "none"}, "notes_on_the_results": {"notes": ["The gap with spin–orbit coupling is HSE06's, less the 0.02 eV that the coupling takes from the gap in r²SCAN on this structure.", "The remaining notes are on the crystal's structure and ground state.", "Its volume ends 6% smaller than in the measured structure from which it began. The calculation leaves out thermal and zero-point expansion.", "Another structure of this formula, a measured one (COD 7114917) in space group P-1, made of separate C₆H₇O₄Br molecules whose atoms are bonded differently, lies 7 meV per atom below the crystal."]}, "run_times": {"this_property": ["HSE06 single point with band energies (36 atoms, 18 k-points, bands at 8 k-points): 51 s on 16 vCPUs (Intel Xeon).", "r²SCAN single point (36 atoms, 32 k-points): 29 s on 4 vCPUs (Intel Xeon).", "r²SCAN single point (36 atoms, 120 k-points): 17 s on 16 vCPUs (Intel Xeon).", "r²SCAN single point with band energies, 2 runs (36 atoms, 32 k-points): 16 s (bands at 69 k-points) and 18 s (bands at 46 k-points) on 16 vCPUs (Intel Xeon).", "r²SCAN+SOC single point with band energies (36 atoms, 32 k-points, with a search for the band edges over many further k-points): 62 s on 16 vCPUs (AMD EPYC).", "Together these used 46 vCPU-minutes.", "Of these, the runs added for a study of the band edges with spin–orbit coupling (methods run: r²SCAN, r²SCAN+SOC) used 32 vCPU-minutes.", "A calculation may also rest on runs that weren't added for it."]}}